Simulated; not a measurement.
{"formula": "MgInCrO4", "space_group": "P4_122", "property": "band gap", "method": {"name": "HSE06, without phonons or spin–orbit coupling", "program": "dft", "known_error": "In our tests on 44 magnetic insulators of 3d metals, HSE06 missed the measured gap, mostly an edge of absorption, by 0.7 eV on average, and was usually too wide."}, "notes": ["Whether the gap is direct is judged in the zone of the magnetic cell, which is twice as large as the crystal's primitive cell and folds its bands.", "Excitations within a partly filled d shell can absorb light far below this gap.", "HSE06 with spin–orbit coupling isn't set up here for magnets.", "Spin–orbit coupling, which is left out, may change this gap.", "The remaining notes are on the crystal's structure and ground state.", "r²SCAN+U can choose the wrong magnetic order, or give one to a crystal that really has none."], "structure": {"cell": {"a": 6.083, "c": 8.568}, "sites": [["Mg", "4a", 0, 0.2488, 0], ["In", "4c", 0.2505, 0.2505, 0.375], ["Cr", "4b", 0.5, 0.2495, 0], ["O", "8d", 0.0292, 0.259, 0.7579], ["O", "8d", 0.2583, 0.4753, 0.983]], "relaxed_in": "r²SCAN+U (U = 1 eV on Cr)", "starting_structure": "a calculated one from the Open Quantum Materials Database"}, "values": {"band_gap_eV": 3.41, "gap_type": "indirect, but nearly direct", "least_direct_gap_eV": 3.44, "band_gap_with_spin_orbit_eV": null, "sizes_of_the_largest_moments_within_atomic_spheres_μB": {"Cr": 2.47}}, "ground_state": {"method": "r²SCAN+U", "program": "dft", "energy_above_hull_meV_per_atom": 24, "band_gap_eV": 2.13, "magnetic_order": "antiferromagnetic"}, "run_times": {"this_property": ["HSE06 single point with band energies (56 atoms, 8 k-points, bands at 2 k-points, spin-polarised): 1.7 min on 32 vCPUs (AMD EPYC)."]}}